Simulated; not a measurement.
{"formula": "PbZrO4", "space_group": "I4_1md", "property": "orbital make-up of the electronic states", "method": {"name": "r²SCAN, with Löwdin's projections of the states", "program": "our DFT code", "known_error": "In our tests on 61 crystals, our DFT code and VASP agreed within 0.05 eV on a centre and 1 point on a share nine times in ten, but another choice of orbitals often changes a share by 10 to 60% of itself, and typically moves a centre by 0.1 eV, or by 0.3 for an early metal's d and 0.7 for a metal's p."}, "notes": ["Our DFT code projects the states on free atoms' orbitals, made orthogonal by Löwdin's method, and our own script averages over energy, so counts and shares are approximate.", "A shell's centre is the mean energy of the middle 80% of its filled states, over all its element's atoms, and its marks are the means around their 10% and 90% points. Its count includes its share of the bonds, so a formally empty shell has one too.", "What a shell has below the lowest energy that is counted, as in the 2s bands of N, O and F, is left out, so its count can be short.", "Energies are from the valence-band top, and states are counted down to −12 eV, or −17 for Pb 6s. A shell may have gaps between its marks, so its centre is a mean and needn't be a level. Weight in a distant band can pull a mark far out, and the centre too.", "The shares of the highest filled and the lowest empty state are means over any states that are degenerate with them. Those within 0.3 eV can differ, since a flatter band nearby can outweigh that state.", "The rest of the states lies in shells that aren't named, such as most elements' outer s, or in no orbital, as between the atoms. Most metals' empty p shells aren't projected on, so their neighbours' counts and shares take in part of that weight.", "These states are calculated without spin–orbit coupling, which would split Pb 6p.", "The remaining notes are on the crystal's structure and ground state.", "The gap in r²SCAN is typically 20 to 30% too narrow, by our tests."], "structure": {"cell": {"a": 6.94, "c": 6.709}, "sites": [["Pb", "4a", 0, 0, 0], ["Zr", "4a", 0, 0, 0.4937], ["O", "8b", 0, 0.3033, 0.5061], ["O", "8b", 0, 0.3074, 0.9905]], "relaxed_in": "r²SCAN", "starting_structure": "a calculated one from the Alexandria database"}, "values": {"filled_shells": {"Pb 6s": {"electrons_per_atom": 0.9, "centre_eV": -6.95, "lower_mark_eV": -7.8, "upper_mark_eV": -5.4}, "Pb 6p": {"electrons_per_atom": 0.8, "centre_eV": -3.48, "lower_mark_eV": -4.5, "upper_mark_eV": -1.9}, "Zr 4d": {"electrons_per_atom": 1.6, "centre_eV": -2.99, "lower_mark_eV": -4.7, "upper_mark_eV": -1.4}, "O 2p": {"electrons_per_atom": 4.9, "centre_eV": -2.0, "lower_mark_eV": -4.4, "upper_mark_eV": -0.6}}, "shares_within_0.3_eV_of_the_valence_band_top_percent": {"O 2p": 99, "the rest": 1}, "shares_within_0.3_eV_of_the_conduction_band_bottom_percent": {"Pb 6s": 36, "O 2p": 32, "Zr 4d": 4, "Pb 6p": 3, "the rest": 24}, "shares_of_the_highest_filled_state_percent": {"O 2p": 99}, "shares_of_the_lowest_empty_state_percent": {"Pb 6s": 37, "O 2p": 28, "Zr 4d": 5, "Pb 6p": 3, "the rest": 27}}, "ground_state": {"method": "r²SCAN", "program": "our DFT code", "energy_above_hull_meV_per_atom": 67, "magnetic_order": "none"}, "notes_on_the_results": {"notes": ["The remaining notes are on the crystal's structure and ground state.", "Another structure of this formula, one built by analogy with a form of ZrGeO₄, in space group I4_1/a, lies 20 meV per atom below the crystal."]}, "run_times": {"this_property": ["Our DFT code, r²SCAN single point with density of states (12 atoms, 5×5×5 k-mesh, 12×12×12 k-mesh for the density of states): 16 s on 16 vCPUs (AMD EPYC)."]}}